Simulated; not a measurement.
{"formula": "KLaS2", "space_group": "R-3m", "property": "point defect", "of": {"defect": "Tb on La's site"}, "method": {"name": "r²SCAN+rVV10 supercell at one k-point, searched from several starting structures in PBEsol, corrected for its size, and set against HSE06's band edges, with the 4f electrons of Tb held in the core, as many as Tb³⁺ has", "program": "VASP 6.6.1, with our DFT code for the band edges and the permittivity, and pydefect 0.10.1 for the correction", "known_error": "This sort of defect wasn't checked systematically, but donors' levels deeper than 0.1 eV were 0.4 eV from measured ones on average, and anion vacancies' 0.6 eV; any level at which the 4f shell of Tb gains or loses an electron is missing, and so is any charge that needs one, and localised holes were up to 0.8 eV too deep; formation energies were 0.5 eV off for Schottky and Frenkel pairs, nearly all in halides, and a like calculation of neutral oxygen vacancies was 0.8 eV off."}, "notes": ["Charges from +4 to −2 were calculated, in a supercell of 48 atoms whose images lie 11.5 Å apart. There, at one mean-value k-point, away from Γ, VASP relaxed 20 defect structures with PBEsol, and then, with r²SCAN+rVV10, the best at each charge that the defect held. A relaxation stops, often at its first step in the second functional, once it is predicted to gain under 4 meV more in the first or 8 meV in the second, and that gain is counted. One that runs out of steps may have up to 50 meV left. The size correction (after Kumagai and Oba) uses a static permittivity of 7.2 to 13.9 by axis.", "The remaining notes are on the crystal's structure and ground state.", "The gap in r²SCAN+rVV10 is typically 20 to 30% too narrow, by our tests."], "caution": "Some of these results are doubtful; see the notes after them.", "structure": {"cell": {"a": 4.273, "c": 21.747}, "sites": [["K", "3a", 0, 0, 0], ["La", "3b", 0, 0, 0.5], ["S", "6c", 0, 0, 0.2374]], "relaxed_in": "r²SCAN+rVV10", "starting_structure": "a measured one from the Crystallography Open Database"}, "values": {"host_band_gap_eV": 3.49, "stable_charges": [2, 1, 0], "transition_levels": [{"charges": "+2/+1", "above_valence_band_eV": null, "below_conduction_band_eV": null}, {"charges": "+1/0", "above_valence_band_eV": 0.34, "below_conduction_band_eV": 3.15, "kind": "hole localised at the defect"}], "formation_energy_with_fermi_level_at_valence_band_top_eV": {"+2": -0.22, "+1": -0.2, "0": 0.14}, "formation_energy_with_fermi_level_in_mid_gap_eV": 0.14, "growth_for_these_energies": {"favours_the_defect": "most", "chemical_potentials_from_elements_at_0_K_eV": {"Tb": -1.03, "La": -1.04}, "in_equilibrium_with": ["solid KTbS₂ from the Materials Project"]}, "unpaired_electrons_outside_4f_shells": {"+2": 0, "+1": 1, "0": 0}, "capture_of_a_carrier": {"charge_before": 1, "captures": "electron", "zero_phonon_line_eV": 3.15, "relaxation_energy_eV": 0.7, "mean_phonon_energy_meV": 23, "huang_rhys_factor": 30.7, "classical_barrier_to_nonradiative_capture_eV": 2.13, "emission_peak_if_radiative_eV": 2.45, "emission_width_at_300_K_eV": 0.46}}, "ground_state": {"method": "r²SCAN+rVV10", "program": "our DFT code", "energy_above_hull_meV_per_atom": 0, "magnetic_order": "none"}, "notes_on_the_results": {"notes": ["Aligned by the mean electrostatic potential, HSE06's valence-band top lies 0.34 eV below r²SCAN+rVV10's, and its conduction-band bottom 0.20 eV above r²SCAN+rVV10's, whose gap is 2.95 eV with the supercell's settings. Unless it is said below, a deep level stays put while those edges move, so its depth changes by that edge's shift.", "The level (+2/+1) isn't settled, since if the localised hole comes out too deep, it comes out too near the valence band. The crossing (+2/0) doesn't depend on that, and lies 0.18 eV above the valence-band top. At the level (+1/0) the hole is localised on a pair of S that were 3.82 Å apart. Its energy is taken from the orbital that it empties, in the distorted cell with that orbital filled, since r²SCAN would spread it out, and moves with the valence-band top from r²SCAN to HSE06.", "At a charge of 0, it has 6 S at 2.81 Å, where La had 6 S at 2.91 Å. At a charge of +2, it has 6 S at 2.63 to 2.80 Å, where La had 6 S at 2.91 Å, and lies 0.5 Å off the site, and 2 S atoms have moved 0.9 Å towards the defect's site, and two S have formed a bond of 2.15 Å. At a charge of +1 the defect has the localised hole. It is shared by two S, which close from 3.82 to 3.43 Å and hold 36% of its orbital each.", "At a charge of +1 the defect can capture an electron from the conduction-band bottom, which frees 3.15 eV. The atoms then move, by 4.0 amu^½ Å in mass-weighted distance, and give 0.70 eV to phonons, so the emission peaks at 2.45 eV. Of that relaxation, 0.22 eV is the correction for the cell's size, mostly for the ions' polarisation beyond it. The motion and its forces are only those within the cell. By the forces that set off that motion, the phonons' mean energy is 23 meV, and so the Huang–Rhys factor is 31. That makes the band 0.30 eV wide at half its height in the cold, and 0.46 eV at 300 K. The two states' parabolas cross 2.1 eV up, which is the classical barrier to capture without light. Any error in HSE06's gap passes into these energies. Stiff modes rule the phonons' mean energy, so the Huang–Rhys factor is a lower bound. This isn't the light of a transition within Tb's own d or f shells, which wasn't calculated. In our tests in GaN, this method's emission peaks were 0.15 to 0.9 eV too low.", "The 4f electrons of Tb are held in the core, so any band edge, level or trapping that they would bring is left out. Much of the conduction-band bottom lies on La, whose 4f levels r²SCAN+rVV10 misplaces, so the defect's levels are less sure than usual.", "By this method a hole also traps itself in the perfect crystal, by 0.17 eV, so no more than the rest of its depth binds it to the defect.", "These numbers aren't settled, and are only for information. Counted from the valence-band top, the runs put the level (+2/+1) at 0.03 eV.", "With the Fermi level less than 0.20 eV above the valence-band top its energy is below zero, so it would form until it had pushed the Fermi level back.", "The charge +1 is stable by only 0.16 eV, which is within this method's error, so it may not be stable at all. An electron that might trap itself beside it wasn't sought. This Tb has no valence electron left to give once the defect's charge is 0, so at +2 the further holes are on the host's atoms. Only the nearest neighbours are listed, so longer bonds may be left out. HSE06 often makes so wide a gap too narrow, by a few tenths of an eV or, in the widest, by over 2 eV, so levels may lie further from one edge or both than is given, and one just inside the true gap may be missed. The edges' error also passes into the formation energies of charged states, and of those with a shallow or localised carrier."]}, "run_times": {"this_property": ["Our DFT code, r²SCAN single point, 2 runs (4 atoms): 4 s (108 k-points) and 5 s (392 k-points) on 4 vCPUs (AMD EPYC).", "Our DFT code, r²SCAN single point with band energies, 2 runs (4 atoms, 108 k-points): 5 s (bands at 68 k-points) and 6 s (bands at 8 k-points) on 4 vCPUs (AMD EPYC).", "Our DFT code, HSE06 single point with band energies (4 atoms, 108 k-points, bands at 1 k-point): 20 s on 16 vCPUs (Intel Xeon).", "Our DFT code, r²SCAN single point with band energies (4 atoms, 196 k-points, bands at 4 k-points): 5 s on 4 vCPUs (Intel Xeon).", "Our DFT code, r²SCAN DFPT Γ-point phonons, permittivity and Born charges with their ground state (4 atoms, 108 k-points, further k-points of its own for the field's response): 33 s on 4 vCPUs (Intel Xeon).", "pydefect, finite-size charge corrections, 23 runs: 2 to 5 s each on 4 vCPUs, summing to 60 s.", "Its runs, timed or not, include those on the perfect crystal, and any on an element, but not those behind its hull of competing phases."]}}